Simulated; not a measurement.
{"formula": "Cu2SO4", "space_group": "Fddd", "property": "Seebeck coefficient against doping and temperature", "of": {"carriers": "electrons"}, "method": {"name": "Boltzmann equation at a constant relaxation time, on HSE06's bands with spin–orbit coupling, as our own script fitted them to its levels and r²SCAN's", "program": "The DFT code and BoltzTraP2 26.3.1"}, "notes": ["BoltzTraP2 interpolated the bands from 192 k-points that symmetry leaves distinct, and misses further points near the edges by about 1 meV.", "Each mass is that of one parabolic band with as many electrons and the same conductivity or Seebeck coefficient.", "The values without an axis are for grains of all orientations side by side.", "While one sign of carrier conducts, the coefficient depends on how the relaxation time changes with energy, and not on its length. The second set of values has scattering in proportion to the density of states, which in doped crystals missed measurements by more, nearly always falling short, and sometimes had the wrong sign.", "The highest power factor is sought among the dopings of 10¹⁷ to 10²¹ per cm³ that give the coefficient the carriers' own sign, and leave the Fermi level within 0.5 eV of the gap.", "Doping only moves the Fermi level in the static crystal's bands, which is crude at 10²¹ per cm³. Phonon drag and polarons are left out, and whether the crystal can be so doped or so heated isn't calculated.", "The remaining notes are on the crystal's structure and ground state.", "r²SCAN binds monovalent Cu in oxides too weakly against divalent Cu and the metal, by about 0.1 eV for each Cu atom in our test against measurement. So it makes Cu₂O unstable against CuO and Cu, though the real one is stable.", "r²SCAN+rVV10 puts Cu's and Ag's filled d levels too high, so such a compound's gap is typically 0.8 to 1.5 eV too narrow, and can close."], "caution": "Some of these results are doubtful; see the notes after them.", "structure": {"origin_choice": 2, "cell": {"a": 4.298, "b": 10.918, "c": 14.479}, "sites": [["Cu", "16g", 0.125, 0.125, 0.4303], ["S", "8a", 0.125, 0.125, 0.125], ["O", "32h", 0.0709, 0.2971, 0.4355]], "relaxed_in": "r²SCAN+rVV10", "starting_structure": "a calculated one from the Materials Project"}, "values": {"net_doping_per_cm3": [1e+18, 1e+19, 1e+20, 1e+21], "seebeck_coefficient_microvolt_per_K": {"300 K": [-471, -276, -108, -27], "600 K": [-562, -365, -179, -51], "900 K": [-616, -418, -226, -74]}, "seebeck_coefficient_with_scattering_by_density_of_states_microvolt_per_K": {"300 K": [-420, -228, -75, -12], "600 K": [-511, -315, -135, -23], "900 K": [-563, -366, -178, -35]}, "seebeck_coefficient_by_axis_microvolt_per_K": {"a": {"300 K": [-471, -276, -108, -26], "600 K": [-561, -364, -178, -51], "900 K": [-614, -417, -225, -75]}, "b": {"300 K": [-470, -276, -108, -26], "600 K": [-562, -364, -178, -52], "900 K": [-615, -417, -226, -76]}, "c": {"300 K": [-472, -277, -108, -29], "600 K": [-564, -367, -181, -50], "900 K": [-618, -420, -229, -70]}}, "conductivity_over_relaxation_time_1e18_per_ohm_m_s": {"300 K": [0.036, 0.36, 3.5, 30], "600 K": [0.034, 0.34, 3.4, 29], "900 K": [0.033, 0.33, 3.2, 28]}, "conductivity_over_relaxation_time_by_axis_1e18_per_ohm_m_s": {"a": {"300 K": [0.024, 0.24, 2.3, 19], "600 K": [0.023, 0.23, 2.2, 19], "900 K": [0.022, 0.22, 2.2, 18]}, "b": {"300 K": [0.058, 0.58, 5.6, 47], "600 K": [0.056, 0.56, 5.4, 46], "900 K": [0.053, 0.53, 5.2, 45]}, "c": {"300 K": [0.025, 0.25, 2.5, 23], "600 K": [0.025, 0.24, 2.4, 22], "900 K": [0.024, 0.24, 2.4, 21]}}, "fermi_level_above_the_conduction_band_bottom_eV": {"300 K": [-0.08, -0.01, 0.08, 0.39], "600 K": [-0.21, -0.09, 0.06, 0.38], "900 K": [-0.36, -0.18, 0.02, 0.37]}, "conductivity_mass_in_electron_masses": {"300 K": [0.79, 0.79, 0.81, 0.95], "600 K": [0.82, 0.82, 0.84, 0.97], "900 K": [0.85, 0.85, 0.87, 1.0]}, "seebeck_mass_in_electron_masses": {"300 K": [0.84, 0.84, 0.85, 0.89], "600 K": [0.85, 0.85, 0.86, 0.86], "900 K": [0.86, 0.86, 0.86, 0.86]}, "highest_power_factor_over_relaxation_time_1e10_W_per_m_K2_s": {"300 K": 4.1, "600 K": 11, "900 K": 20}, "doping_at_that_power_factor_per_cm3": {"300 K": 7e+19, "600 K": 2e+20, "900 K": 3e+20}, "seebeck_coefficient_at_that_power_factor_microvolt_per_K": {"300 K": -134, "600 K": -134, "900 K": -142}, "gap_of_these_bands_eV": 2.99}, "ground_state": {"method": "r²SCAN+rVV10", "program": "dft", "energy_above_hull_meV_per_atom": 86, "magnetic_order": "none"}, "notes_on_the_results": {"notes": ["The bands are r²SCAN's, corrected by a fit to HSE06's own levels at 40 k-points. Near the edges the fit misses a point that is left out of it by about 2 meV, on average.", "The bands have a gap of 2.99 eV, against a gap of 1.58 eV in r²SCAN with spin–orbit coupling.", "Within 0.3 eV of their bottom, the conduction bands have minima at Γ (one valley)."], "on_the_method": {"known_error": "In our only tests with gaps over 1 eV in r²SCAN, on three oxides and TiCoSb, whose gaps reach 2.2 eV, it fell short of all 14 measured coefficients, typically by a third."}}, "run_times": {"this_property": ["r²SCAN single point, 2 runs (14 atoms): 10 s (81 k-points) and 18 s (240 k-points) on 4 vCPUs (AMD EPYC).", "r²SCAN single point with band energies (14 atoms, 81 k-points, bands at 95 k-points): 8 s on 16 vCPUs (AMD EPYC).", "r²SCAN single point with band energies, 2 runs (14 atoms, 81 k-points): 9 s (bands at 7 k-points) and 12 s (bands at 21 k-points) on 4 vCPUs (AMD EPYC).", "r²SCAN+SOC single point with band energies, 6 runs (14 atoms, 81 k-points): from 10 s (bands at 10 k-points) to 31 s (bands at 31 k-points) on 16 vCPUs (AMD EPYC), summing to 2.1 min.", "Gaussian-process model of a hybrid's correction to the bands, 3 runs: 1 to 2 s each on 4 vCPUs (AMD EPYC), summing to 4 s.", "HSE06+SOC single point with band energies, 2 runs (14 atoms, 24 k-points, light settings): 2.0 min (bands at 18 k-points) and 2.1 min (bands at 12 k-points) on 16 vCPUs (AMD EPYC).", "BoltzTraP2, band interpolation and Boltzmann transport (14 atoms, 6 bands, 192 irreducible k-points): 4 s on 4 vCPUs (AMD EPYC).", "BoltzTraP2, band interpolation and search for valleys (14 atoms, 6 bands, 192 irreducible k-points): 3 s on 4 vCPUs (AMD EPYC).", "Together these used 1.8 vCPU-hours."]}}